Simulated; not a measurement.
{"formula": "Sn2(SO4)F2·H2O", "space_group": "P2_1/c", "property": "Mössbauer parameters", "of": {"nucleus": "119Sn"}, "method": {"name": "r²SCAN+rVV10", "program": "dft", "known_error": "In our tests its isomer shifts missed 27 measured ones by 0.12 mm/s on average, and its splittings were typically a quarter off, and too large for tin(II)."}, "notes": ["The parameters are for atoms at rest. Velocities are for the γ ray of 23.87 keV. The splitting has the sign of eQVzz, for the excited level's tabulated quadrupole moment Q of −132 mb (Stone, IAEA, INDC(NDS)-0833, 2021). A site's number counts its element's sites in the structure's order.", "The isomer shift is against CaSnO₃ or SnO₂, from the density at the nucleus by a straight line that is fitted to the measured shifts of 27 sites. How well it ranks similar crystals hasn't been tested.", "Spin–orbit coupling is left out, which can move the gradients at and beside Sn. In our tests it moved some heavy elements' by next to nothing, and Bi's in Bi₂Se₃ by over half.", "The remaining notes are on the crystal's structure and ground state.", "The gap in r²SCAN+rVV10 is typically 20 to 30% too narrow, by our tests."], "structure": {"cell": {"a": 6.911, "b": 12.603, "c": 7.169, "beta": 90.5}, "sites": [["Sn", "4e", 0.1708, 0.1801, 0.1609], ["Sn", "4e", 0.2603, 0.0166, 0.6735], ["H", "4e", 0.4415, 0.6803, 0.452], ["H", "4e", 0.446, 0.732, 0.2512], ["S", "4e", 0.2582, 0.5857, 0.7312], ["O", "4e", 0.081, 0.5906, 0.8421], ["O", "4e", 0.2485, 0.0024, 0.0933], ["O", "4e", 0.2924, 0.6863, 0.6309], ["O", "4e", 0.4222, 0.566, 0.8652], ["O", "4e", 0.4864, 0.1806, 0.1671], ["F", "4e", 0.2418, 0.1333, 0.4589], ["F", "4e", 0.2697, 0.1627, 0.8374]], "relaxed_in": "r²SCAN+rVV10", "starting_structure": "a calculated one from the Materials Project"}, "values": {"sites": {"Sn1": {"isomer_shift_mm_per_s": 3.76, "quadrupole_splitting_mm_per_s": 1.7, "Vzz_1e21_V_per_m2": -20.5, "asymmetry": 0.1, "Vzz_axis": "towards a neighbouring O"}, "Sn2": {"isomer_shift_mm_per_s": 3.78, "quadrupole_splitting_mm_per_s": 1.56, "Vzz_1e21_V_per_m2": -18.9, "asymmetry": 0.06, "Vzz_axis": "at 35° to its shortest bond (to F)"}}, "mean_isomer_shift_mm_per_s": 3.77}, "ground_state": {"method": "r²SCAN+rVV10", "program": "dft", "energy_above_hull_meV_per_atom": 81, "magnetic_order": "none"}, "notes_on_the_results": {"notes": ["By Löwdin's projections, Sn1's valence shell holds 1.80 s and 1.14 p electrons, of which the p orbital along the axis of Vzz holds 0.51 electrons, and the two across it 0.31 each on average; Sn2's valence shell holds 1.81 s and 1.13 p electrons, of which the p orbital along the axis of Vzz holds 0.50 electrons, and the two across it 0.32 each on average. These counts move charge from anions to cations, so they compare only between sites with like neighbours, and to about 0.03 electron. In our tests such counts followed large changes of a gradient, but not always those of about 10%. In a few test crystals an s electron was worth about +3.6 mm/s of shift, and a p electron −0.4."]}, "run_times": {"this_property": ["r²SCAN+rVV10 single point with electric field gradients (48 atoms, 64 k-points): 18 s on 16 vCPUs (AMD EPYC).", "r²SCAN+rVV10 single point (48 atoms, 64 k-points): 47 s on 16 vCPUs (AMD EPYC).", "Together these used 17 vCPU-minutes."]}}